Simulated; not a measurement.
{"formula": "ZnInGaO4", "space_group": "R3m", "property": "Seebeck coefficient against doping and temperature", "of": {"carriers": "holes"}, "method": {"name": "Boltzmann equation at a constant relaxation time, on r²SCAN's bands with spin–orbit coupling", "program": "The DFT code and BoltzTraP2 26.3.1", "known_error": "In our only tests with gaps over 1 eV in r²SCAN, on three oxides and TiCoSb, whose gaps reach 2.2 eV, it fell short of all 14 measured coefficients, typically by a third. Our checks add no k-points between the lines that a note describes, so a value can occasionally be off by several times what they show, above all where many bands cross near an edge, as in a supercell."}, "notes": ["Each mass is that of one parabolic band with as many holes and the same conductivity or Seebeck coefficient.", "While one sign of carrier conducts, the coefficient depends on how the relaxation time changes with energy, and not on its length. The second set of values has scattering in proportion to the density of states, which in doped crystals missed measurements by more, nearly always falling short, and sometimes had the wrong sign.", "Doping only moves the Fermi level in the static crystal's bands, which is crude at 10²¹ per cm³. Phonon drag and polarons are left out, and whether the crystal can be so doped or so heated isn't calculated.", "The remaining notes are on the crystal's structure and ground state.", "The gap of an oxide of Zn, Cd, In or tetravalent Sn in r²SCAN is often half the real one."], "caution": "Some of these results are doubtful; see the notes after them.", "values": {"net_doping_per_cm3": [1e+18, 1e+19, 1e+20, 1e+21], "seebeck_coefficient_microvolt_per_K": {"300 K": [656, 458, 265, 95], "600 K": [738, 540, 342, 153], "900 K": [788, 590, 392, 201]}, "seebeck_coefficient_with_scattering_by_density_of_states_microvolt_per_K": {"300 K": [614, 416, 224, 79], "600 K": [701, 502, 306, 120], "900 K": [738, 544, 346, 151]}, "seebeck_coefficient_by_axis_microvolt_per_K": {"a": {"300 K": [656, 458, 264, 94], "600 K": [734, 536, 338, 147], "900 K": [777, 579, 381, 187]}, "c": {"300 K": [825, 626, 427, 196], "600 K": [1006, 808, 608, 399], "900 K": [1019, 822, 621, 408]}}, "conductivity_over_relaxation_time_1e18_per_ohm_m_s": {"300 K": [0.011, 0.11, 1.1, 11], "600 K": [0.01, 0.1, 1.0, 9.9], "900 K": [0.0092, 0.092, 0.91, 8.6]}, "conductivity_over_relaxation_time_by_axis_1e18_per_ohm_m_s": {"a": {"300 K": [0.017, 0.17, 1.7, 16], "600 K": [0.015, 0.15, 1.5, 14], "900 K": [0.013, 0.13, 1.3, 12]}, "c": {"300 K": [8.6e-05, 0.00087, 0.0097, 0.24], "600 K": [0.00042, 0.0042, 0.044, 0.69], "900 K": [0.0013, 0.013, 0.13, 1.6]}}, "undoped_seebeck_coefficient_microvolt_per_K": {"900 K": -822}, "undoped_seebeck_coefficient_with_scattering_by_density_of_states_microvolt_per_K": {"900 K": -946}, "undoped_seebeck_coefficient_by_axis_microvolt_per_K": {"a": {"900 K": -752}, "c": {"900 K": -974}}, "undoped_conductivity_over_relaxation_time_1e18_per_ohm_m_s": {"900 K": 0.00019}, "undoped_conductivity_over_relaxation_time_by_axis_1e18_per_ohm_m_s": {"a": {"900 K": 0.0002}, "c": {"900 K": 0.00018}}, "undoped_carriers_of_each_sign_per_cm3": {"900 K": 1600000000000000.0}, "fermi_level_below_the_valence_band_top_eV": {"300 K": [-0.14, -0.08, -0.01, 0.09], "600 K": [-0.33, -0.21, -0.08, 0.07], "900 K": [-0.54, -0.36, -0.18, 0.02]}, "conductivity_mass_in_electron_masses": {"300 K": [2.5, 2.5, 2.5, 2.6], "600 K": [2.7, 2.7, 2.7, 2.9], "900 K": [3.1, 3.1, 3.1, 3.3]}, "seebeck_mass_in_electron_masses": {"300 K": [3.5, 3.5, 3.6, 3.4], "600 K": [3.3, 3.3, 3.3, 3.1], "900 K": [3.3, 3.3, 3.3, 3.2]}, "highest_power_factor_over_relaxation_time_1e10_W_per_m_K2_s": {"300 K": 11, "600 K": 23, "900 K": 35}, "doping_at_that_power_factor_per_cm3": {"300 K": 5e+20, "600 K": 9e+20, "900 K": 1e+21}, "seebeck_coefficient_at_that_power_factor_microvolt_per_K": {"300 K": 143, "600 K": 165, "900 K": 201}, "gap_of_these_bands_eV": 1.75}, "structure": {"cell": {"a": 3.311, "c": 25.763}, "sites": [["Zn", "3a", 0, 0, 0], ["In", "3a", 0, 0, 0.2157], ["Ga", "3a", 0, 0, 0.4316], ["O", "3a", 0, 0, 0.0978], ["O", "3a", 0, 0, 0.3553], ["O", "3a", 0, 0, 0.5074], ["O", "3a", 0, 0, 0.9235]], "relaxed_in": "r²SCAN", "starting_structure": "a calculated one from the Materials Project"}, "ground_state": {"method": "r²SCAN", "program": "dft", "energy_above_hull_meV_per_atom": 22, "magnetic_order": "none"}, "notes_on_the_results": {"notes": ["The bands have a gap of 1.75 eV, against a gap of 1.77 eV without spin–orbit coupling.", "Within 0.3 eV of their top, the valence bands have maxima at Γ (one valley) and at Γ (one valley, 0.05 eV lower).", "The sums count the calculated bands' states within 1.2 eV of the band edges, with BoltzTraP2's limit on the Fermi function's argument (fd._FD_XMAX) set to 60. For the second set, our script finds the mean squared velocity at each energy in bins of 0.005 meV, on up to eight randomly shifted k-meshes.", "BoltzTraP2 interpolated the bands from 652 k-points that symmetry leaves distinct, and misses further points near the edges by about 1 meV. The crystal's lattice planes lie up to 8.6 Å apart, so each k-point near a band edge was put on a line of 16 across the zone, at right angles to those planes. As a check, the sums were repeated with lines of half as many, and with a Fourier series that is smoother from one line to the next, each time with other random shifts. That changes the given tables of Seebeck coefficients and conductivities by 1% or less, with a coefficient's size taken as at least 86 μV/K and at most 500.", "The undoped values hang on the gap, and the coefficient above all on the assumption that electrons and holes have the same relaxation time. At 900 K they hold only for a perfect crystal, since a real one's defects can outnumber so few carriers. At 300 and 600 K so few carriers cross the gap that they aren't given.", "The values without an axis are for grains of all orientations side by side. It can conduct under 5% as well along c as it does at best, so the coefficient there is of little use.", "The highest power factor is sought among the dopings of 10¹⁷ to 10²¹ per cm³ that give the coefficient the carriers' own sign, and leave the Fermi level within 0.5 eV of the gap. At 900 K it is still rising at one of those limits."]}, "run_times": {"this_property": ["r²SCAN+SOC single point with band energies (7 atoms, 121 k-points, bands at 66 k-points): 22 s on 16 vCPUs (AMD EPYC).", "r²SCAN+SOC single point with band energies, 5 runs (7 atoms, 121 k-points): from 25 s (bands at 18 k-points) to 3.3 min (bands at 185 k-points) on 4 vCPUs, summing to 9.5 min.", "BoltzTraP2, band interpolation and Boltzmann transport, 3 runs (7 atoms, 12 bands): from 34 s (332 irreducible k-points) to 42 s (652 irreducible k-points) on 4 vCPUs (AMD EPYC), summing to 1.9 min.", "BoltzTraP2, band interpolation and search for valleys (7 atoms, 12 bands, 105 irreducible k-points): 7 s on 4 vCPUs (AMD EPYC).", "Together these used 52 vCPU-minutes."]}}